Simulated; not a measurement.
{"formula": "YCuW2O8", "space_group": "P2/c", "property": "effective masses", "method": {"name": "r²SCAN without spin–orbit coupling or phonons, as the bare bands' conductivity masses, averaged over each edge's carriers at 300 K", "program": "The DFT code and BoltzTraP2 26.3.1"}, "notes": ["A carrier's mass is the harmonic mean over directions.", "The distance to the next band is the least at one k-point, among the states within 0.1 eV of the edge.", "Spin–orbit coupling on its heavy atoms can change the masses markedly.", "Coordinates of k are in the reciprocal axes of the conventional cell.", "The remaining notes are on the crystal's structure and ground state.", "r²SCAN binds monovalent Cu in oxides too weakly against divalent Cu and the metal, by about 0.1 eV for each Cu atom in our test against measurement. So it makes Cu₂O unstable against CuO and Cu, though the real one is stable.", "r²SCAN puts Cu's and Ag's filled d levels too high, so such a compound's gap is typically 0.8 to 1.5 eV too narrow, and can close."], "caution": "Some of these results are doubtful; see the notes after them.", "values": {"electron_mass_mₑ": 3.3, "electron_masses_by_direction_mₑ": {"along b": 2.4, "at 3° from [10−1]": 2.8, "at 23° from the normal to the bc plane": 8.3}, "electron_density_of_states_mass_mₑ": 4.3, "effective_density_of_conduction_states_at_300_K_per_cm3": 2.2e+20, "conduction_bottom_at": "zone-boundary point k = (0, 0.5, 0)", "distance_to_the_next_conduction_band_eV": 0.0, "hole_mass_mₑ": 3.1, "hole_masses_by_direction_mₑ": {"at 12° from the normal to the ab plane": 1.7, "at 12° from a": 4.2, "along b": 8.1}, "hole_density_of_states_mass_mₑ": 3.1, "effective_density_of_valence_states_at_300_K_per_cm3": 1.4e+20, "valence_top_at": "zone-boundary point k = (0.5, 0.5, 0)", "distance_to_the_next_valence_band_eV": 0.15}, "structure": {"cell": {"a": 4.982, "b": 5.895, "c": 10.889, "beta": 113.73}, "sites": [["Y", "2e", 0, 0.1869, 0.25], ["Cu", "2f", 0.5, 0.7762, 0.25], ["W", "4g", 0.235, 0.323, 0.9833], ["O", "4g", 0.1502, 0.4164, 0.6138], ["O", "4g", 0.2122, 0.1317, 0.1064], ["O", "4g", 0.2734, 0.1358, 0.8612], ["O", "4g", 0.3498, 0.3869, 0.4067]], "relaxed_in": "r²SCAN", "starting_structure": "a measured one from the Crystallography Open Database"}, "ground_state": {"method": "r²SCAN", "program": "dft", "energy_above_hull_meV_per_atom": 16, "magnetic_order": "none"}, "notes_on_the_results": {"notes": ["The gap of these bands, 1.13 eV, is well under HSE06's with spin–orbit coupling, 2.10, so their edges may be other states than the real ones, or have other shapes."], "on_the_method": {"known_error": "We have no test on bands as narrow as its electrons' and holes', whose masses depend strongly on the functional, and whose real carriers often hop as small polarons."}}, "run_times": {"this_property": ["r²SCAN single point with band energies, 5 runs (24 atoms, 36 k-points): from 10 s (bands at 57 k-points) to 28 s (bands at 320 k-points) on 16 vCPUs (AMD EPYC), summing to 1.9 min.", "BoltzTraP2, band interpolation and Boltzmann transport (24 atoms, 7 bands, 563 irreducible k-points): 5 s on 4 vCPUs (AMD EPYC).", "Together these used 30 vCPU-minutes."]}}